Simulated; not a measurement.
{"series": "The ions of HfF₂₋ₙ(NMe2)ₙ, in the gas", "what_changes": "the number of F ligands that NMe2 replaces, n", "about": "These values are gathered from the members' own records, and the series may have further members that aren't given here. A pair of members is compared in the methods that have both. The methods disagree on it if two put it in opposite orders, each by more than any stated margin, and it's otherwise too close to tell if one is within that margin. Signs are counted likewise. A percentage is null where the mean size is within the margin. Agreement between methods doesn't show that they're right.", "quantities": [{"quantity": "the vertical ionisation energy, in eV", "methods_and_checks": ["Single points in PySCF, in a triple-zeta basis with diffuse functions (quadruple zeta for CCSD(T)), on ωB97X-D3(BJ) structures, with a shared spin–orbit shift and, unless the value is vertical, zero-point energy. A member may never have been made. The check that follows covers only the members that are marked as within it. On 24 measured vertical ionisation energies of transition metals' compounds (d⁰ and d¹⁰ halides and oxides, metallocenes and two carbonyls), ωB97M-V is off by a mean of 0.22 eV (2.3%), which passes the limit of 5% that was set beforehand, as do its trends."], "members": [{"member": "HfF2", "ωB97M-V": 8.05, "PBE0-D3(BJ)": 7.84, "r²SCAN-D4": 7.84, "B2GP-PLYP-D3(BJ)": 7.94, "CCSD(T)": 8.1}, {"member": "HfF(NMe2)", "ωB97M-V": 6.82, "PBE0-D3(BJ)": 6.57, "r²SCAN-D4": 6.39, "B2GP-PLYP-D3(BJ)": 6.66, "CCSD(T)": 6.87}, {"member": "Hf(NMe2)2", "ωB97M-V": 6.07, "PBE0-D3(BJ)": 5.8, "r²SCAN-D4": 5.65, "B2GP-PLYP-D3(BJ)": 5.89, "CCSD(T)": 6.1}], "agreement": {"margin": 0.05, "all methods": {"on_each_member's_sign": {"agree": 3, "disagree": 0}, "on_each_pair's_order": {"agree": 3, "disagree": 0}}, "PBE0-D3(BJ) against ωB97M-V": {"on_each_member's_sign": {"agree": 3, "disagree": 0}, "on_each_pair's_order": {"agree": 3, "disagree": 0}, "mean_difference": -0.243, "mean_absolute_difference_as_percent_of_the_mean_size": 3.5, "mean_absolute_difference_in_changes_between_members_as_percent_of_their_mean_size": 3.0}, "r²SCAN-D4 against ωB97M-V": {"on_each_member's_sign": {"agree": 3, "disagree": 0}, "on_each_pair's_order": {"agree": 3, "disagree": 0}, "mean_difference": -0.353, "mean_absolute_difference_as_percent_of_the_mean_size": 5.1, "mean_absolute_difference_in_changes_between_members_as_percent_of_their_mean_size": 11.1}, "B2GP-PLYP-D3(BJ) against ωB97M-V": {"on_each_member's_sign": {"agree": 3, "disagree": 0}, "on_each_pair's_order": {"agree": 3, "disagree": 0}, "mean_difference": -0.15, "mean_absolute_difference_as_percent_of_the_mean_size": 2.1, "mean_absolute_difference_in_changes_between_members_as_percent_of_their_mean_size": 3.5}, "CCSD(T) against ωB97M-V": {"on_each_member's_sign": {"agree": 3, "disagree": 0}, "on_each_pair's_order": {"agree": 3, "disagree": 0}, "mean_difference": 0.0433, "mean_absolute_difference_as_percent_of_the_mean_size": 0.6, "mean_absolute_difference_in_changes_between_members_as_percent_of_their_mean_size": 1.0}}}, {"quantity": "the adiabatic ionisation energy, in eV", "methods_and_checks": ["Single points in PySCF, in a triple-zeta basis with diffuse functions (quadruple zeta for CCSD(T)), on ωB97X-D3(BJ) structures, with a shared spin–orbit shift and, unless the value is vertical, zero-point energy. A member may never have been made. Each ion has the lowest form that any start reached. Other isomers weren't searched for, and may lie lower. The check that follows covers only the members that are marked as within it. On 23 measured adiabatic ionisation energies of transition metals' compounds (small oxides, carbonyls, Cp compounds and three monofluorides), ωB97M-V is off by a mean of 0.22 eV (2.9%), which passes the limit of 5% that was set beforehand, as do its trends."], "members": [{"member": "HfF2", "ωB97M-V": 7.78, "PBE0-D3(BJ)": 7.52, "r²SCAN-D4": 7.48, "B2GP-PLYP-D3(BJ)": 7.68, "CCSD(T)": 7.86}, {"member": "HfF(NMe2)", "ωB97M-V": 6.59, "PBE0-D3(BJ)": 6.33, "r²SCAN-D4": 6.09, "B2GP-PLYP-D3(BJ)": 6.45, "CCSD(T)": 6.67}, {"member": "Hf(NMe2)2", "ωB97M-V": 5.87, "PBE0-D3(BJ)": 5.61, "r²SCAN-D4": 5.44, "B2GP-PLYP-D3(BJ)": 5.72, "CCSD(T)": 5.95}], "agreement": {"margin": 0.05, "all methods": {"on_each_member's_sign": {"agree": 3, "disagree": 0}, "on_each_pair's_order": {"agree": 3, "disagree": 0}}, "PBE0-D3(BJ) against ωB97M-V": {"on_each_member's_sign": {"agree": 3, "disagree": 0}, "on_each_pair's_order": {"agree": 3, "disagree": 0}, "mean_difference": -0.26, "mean_absolute_difference_as_percent_of_the_mean_size": 3.9, "mean_absolute_difference_in_changes_between_members_as_percent_of_their_mean_size": 0.0}, "r²SCAN-D4 against ωB97M-V": {"on_each_member's_sign": {"agree": 3, "disagree": 0}, "on_each_pair's_order": {"agree": 3, "disagree": 0}, "mean_difference": -0.41, "mean_absolute_difference_as_percent_of_the_mean_size": 6.1, "mean_absolute_difference_in_changes_between_members_as_percent_of_their_mean_size": 10.5}, "B2GP-PLYP-D3(BJ) against ωB97M-V": {"on_each_member's_sign": {"agree": 3, "disagree": 0}, "on_each_pair's_order": {"agree": 3, "disagree": 0}, "mean_difference": -0.13, "mean_absolute_difference_as_percent_of_the_mean_size": 1.9, "mean_absolute_difference_in_changes_between_members_as_percent_of_their_mean_size": 2.6}, "CCSD(T) against ωB97M-V": {"on_each_member's_sign": {"agree": 3, "disagree": 0}, "on_each_pair's_order": {"agree": 3, "disagree": 0}, "mean_difference": 0.08, "mean_absolute_difference_as_percent_of_the_mean_size": 1.2, "mean_absolute_difference_in_changes_between_members_as_percent_of_their_mean_size": 0.0}}}, {"quantity": "the adiabatic electron affinity, in eV", "methods_and_checks": ["Single points in PySCF, in a triple-zeta basis with diffuse functions (quadruple zeta for CCSD(T)), on ωB97X-D3(BJ) structures, with a shared spin–orbit shift and, unless the value is vertical, zero-point energy. A member may never have been made. Each ion has the lowest form that any start reached. Other isomers weren't searched for, and may lie lower. The check that follows covers only the members that are marked as within it. On 36 measured adiabatic electron affinities of transition metals' compounds (mostly oxides and carbonyls, with only two halides), ωB97M-V is off by a mean of 0.20 eV (9.8%), which passes the limit of 12% that was set beforehand, as do its trends."], "members": [{"member": "HfF2", "ωB97M-V": 0.79, "PBE0-D3(BJ)": 0.91, "r²SCAN-D4": 0.85, "B2GP-PLYP-D3(BJ)": 0.83, "CCSD(T)": 0.77}, {"member": "HfF(NMe2)", "ωB97M-V": 0.31, "PBE0-D3(BJ)": 0.45, "r²SCAN-D4": 0.62, "B2GP-PLYP-D3(BJ)": 0.32, "CCSD(T)": 0.31}, {"member": "Hf(NMe2)2", "note": "In ωB97M-V the anion lies above the neutral and a free electron, so it's at best metastable. Hf(NMe2)2⁻ holds its electron so weakly that more diffuse functions might bind it markedly more.", "ωB97M-V": -0.09, "PBE0-D3(BJ)": 0.09, "r²SCAN-D4": 0.25, "B2GP-PLYP-D3(BJ)": -0.06, "CCSD(T)": -0.06}], "agreement": {"margin": 0.05, "all methods": {"on_each_member's_sign": {"agree": 2, "disagree": 1}, "on_each_pair's_order": {"agree": 3, "disagree": 0}}, "PBE0-D3(BJ) against ωB97M-V": {"on_each_member's_sign": {"agree": 2, "disagree": 1}, "on_each_pair's_order": {"agree": 3, "disagree": 0}, "mean_difference": 0.147, "mean_absolute_difference_as_percent_of_the_mean_size": 37.0, "mean_absolute_difference_in_changes_between_members_as_percent_of_their_mean_size": 6.8}, "r²SCAN-D4 against ωB97M-V": {"on_each_member's_sign": {"agree": 2, "disagree": 1}, "on_each_pair's_order": {"agree": 3, "disagree": 0}, "mean_difference": 0.237, "mean_absolute_difference_as_percent_of_the_mean_size": 59.7, "mean_absolute_difference_in_changes_between_members_as_percent_of_their_mean_size": 31.8}, "B2GP-PLYP-D3(BJ) against ωB97M-V": {"on_each_member's_sign": {"agree": 3, "disagree": 0}, "on_each_pair's_order": {"agree": 3, "disagree": 0}, "mean_difference": 0.0267, "mean_absolute_difference_as_percent_of_the_mean_size": 6.7, "mean_absolute_difference_in_changes_between_members_as_percent_of_their_mean_size": 3.4}, "CCSD(T) against ωB97M-V": {"on_each_member's_sign": {"agree": 3, "disagree": 0}, "on_each_pair's_order": {"agree": 3, "disagree": 0}, "mean_difference": 0.00333, "mean_absolute_difference_as_percent_of_the_mean_size": 4.2, "mean_absolute_difference_in_changes_between_members_as_percent_of_their_mean_size": 5.7}}}, {"quantity": "the peak of the total cross section for ionisation by electrons, in Å²", "methods_and_checks": ["The binary-encounter-Bethe (BEB) model, on PySCF's Hartree–Fock orbitals with its threshold moved to DFT's ionisation energy, or on G₀W₀'s levels from ωB97X-D3(BJ). Both have core potentials beyond Ne. On 1 measured peak cross section of a transition metal's compound, BEB on Hartree–Fock's levels is off by 0.30 Å² (2.0%), but that is too few to judge."], "members": [{"member": "HfF2", "BEB on Hartree–Fock's levels": 6.18, "BEB on G₀W₀'s levels": 7.18}, {"member": "HfF(NMe2)", "BEB on Hartree–Fock's levels": 13.2, "BEB on G₀W₀'s levels": 15.1}, {"member": "Hf(NMe2)2", "BEB on Hartree–Fock's levels": 21.1, "BEB on G₀W₀'s levels": 24.0}], "agreement": {"BEB on G₀W₀'s levels against BEB on Hartree–Fock's levels": {"on_each_member's_sign": {"agree": 3, "disagree": 0}, "on_each_pair's_order": {"agree": 3, "disagree": 0}, "mean_difference": 1.93, "mean_absolute_difference_as_percent_of_the_mean_size": 14.3, "mean_absolute_difference_in_changes_between_members_as_percent_of_their_mean_size": 12.7}}}, {"quantity": "the mean static electronic polarisability, in Å³", "methods_and_checks": ["ωB97M-V without its VV10 term, in PySCF, with all electrons in x2c-TZVPPall and diffuse functions. The polarisability is the electronic part alone, from the dipole in small static fields. The check that follows covers only the members that are marked as within it. On 16 measured polarisabilities (of hydrides, halides, three metallocenes and OsO4), ωB97M-V is off by a mean of 0.31 Å³ (3.6%), which passes the limit of 6% that was set beforehand, as do its trends."], "members": [{"member": "HfF2", "ωB97M-V": 9.96}, {"member": "HfF(NMe2)", "ωB97M-V": 16.1}, {"member": "Hf(NMe2)2", "ωB97M-V": 22.2}]}]}